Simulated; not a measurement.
{"formula": "BaNb2O3(AsO4)2", "space_group": "R-3m", "property": "elastic stiffness", "method": {"name": "r²SCAN, from the stresses under strains of about 1% with the atoms relaxed, at 0 K", "program": "dft", "known_error": "In our tests of r²SCAN on semiconductors and insulators without moments, the bulk modulus was typically 6% from the measured one (167 crystals), and the shear modulus 4%, mostly too high (57)."}, "notes": ["The constants are the independent ones, in Voigt's notation, with x along a and y in the plane of a and b.", "The first three moduli are a polycrystal's, as Hill's means of Reuss's and Voigt's bounds, and they give the sound speeds and the Debye temperature. The hydrostatic bulk modulus is a single crystal's, in the limit of zero pressure. The minimum conductivity is Cahill's estimate of what vibrations alone would carry in the same solid fully disordered, at high temperature, and isn't the crystal's.", "An elastically stable crystal can still have unstable vibrations.", "The remaining notes are on the crystal's structure and ground state.", "The gap in r²SCAN is typically 20 to 30% too narrow, by our tests."], "structure": {"cell": {"a": 5.463, "c": 28.889}, "sites": [["Ba", "3a", 0, 0, 0], ["Nb", "6c", 0, 0, 0.1304], ["As", "6c", 0, 0, 0.3977], ["O", "6c", 0, 0, 0.3406], ["O", "9d", 0.5, 0, 0.5], ["O", "18h", 0.1652, 0.8348, 0.0844]], "relaxed_in": "r²SCAN", "starting_structure": "a calculated one, made by putting other elements into a structure from the Materials Project or the Crystallography Open Database and relaxing it with the learned potential PET-OMat"}, "values": {"bulk_modulus_GPa": 80.8, "shear_modulus_GPa": 48.0, "young_modulus_GPa": 120, "poisson_ratio": 0.25, "elastically_stable": true, "elastic_constants_GPa": {"C11": 186, "C12": 79.2, "C13": 39.1, "C33": 96.2, "C44": 46.8, "C14": 12.9}, "density_g_per_cm3": 4.33, "hydrostatic_bulk_modulus_GPa": 74.6, "bulk_modulus_bounds_GPa": [74.6, 87.1], "shear_modulus_bounds_GPa": [45.9, 50.2], "universal_anisotropy_index": 0.64, "bulk_over_shear_modulus": 1.68, "young_moduli_along_x_y_z_GPa": [140, 140, 84.7], "linear_compressibilities_along_x_y_z_per_TPa": [2.54, 2.54, 8.33], "longitudinal_sound_speed_km_per_s": 5.79, "transverse_sound_speed_km_per_s": 3.33, "mean_sound_speed_km_per_s": 3.7, "debye_temperature_K": 441, "minimum_lattice_thermal_conductivity_W_per_m_K": 1.1}, "ground_state": {"method": "r²SCAN", "program": "dft", "energy_above_hull_meV_per_atom": 9, "magnetic_order": "none"}, "run_times": {"this_property": ["r²SCAN relaxation in a fixed cell for the elastic constants, 5 runs (16 atoms, 81 k-points): from 7 s (2 steps) to 21 s (6 steps) on 16 vCPUs (AMD EPYC), summing to 63 s."]}}